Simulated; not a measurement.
{"material": "amorphous La₀.₉Si₀.₁O₁.₅₅ on Si₃Ge", "family": "amorphous insulators on silicon, germanium and other cubic channels", "design": {"channel": "Si3Ge", "host": "La", "guest": "Si", "share": 0.1, "nitrogen": 0}, "what": "one cell of amorphous La₀.₉Si₀.₁O₁.₅₅", "formula": "La34O59Si4", "method": "Quenched from the melt with the learned potential PET-MAD, which also gave the vibrations, and relaxed with its cell in r²SCAN (our DFT code). The gap with vibrations is from one snapshot, so its difference from the gap at rest is noisy. A gap is at Γ. It passes over one filled level for every 20 anions, and up to as many empty ones that are spread over fewer than ten atoms. The optical permittivity is from r²SCAN in VASP.", "check_against_measurements": {"summary": "This method failed its check, against internal photoemission from one group on 12 channels and photoemission from seven groups on silicon. Between channels, a change in the insulator's conduction edge over the channel's valence edge was 0.68 eV off (root mean square), where 0.5 was allowed and predicting no change gives 0.70. A change of insulator was 0.69 eV off for electrons, against 0.64, and 0.87 for holes, against 0.92. Without silica, both were about twice as far off as predicting no change. Against internal photoemission, the conduction edges of insulators other than silica lay 0.5 eV too low on silicon, on average, and 0.5 eV too high on germanium. Barriers for holes were 0.7 eV too high on average, and Al₂O₃'s and HfO₂'s on silicon 0.9 to 2.3 eV too high. Nine of the alloy channels weren't compared, SiGe among them. The channel's gap, which the barrier for electrons subtracts, is unchecked, as are the density, the permittivity and the bonds.", "properties": {}}, "caveats": ["By our own rule, a cell is partly crystallised if its cations' strongest Bragg peak is over half a perfect crystal's. Glassy ones have 0.15 to 0.4 of it, and some lie between.", "The hybrid's gaps of these glasses can miss those of real films by about 2 eV either way. Silica's is 9.9 eV against a measured 8.9 (Afanas'ev and Stesmans, 2000)."], "quench_ps": 13.8, "partly_crystallised": false, "density_g_cm3": 5.787, "optical_permittivity_zz": 3.951, "gap_ev": {"r2scan": 3.702, "hse06": 4.695, "dielectric_dependent_pbe0": 5.465, "dielectric_dependent_pbe0_with_vibrations": 5.181}, "cations": {"La": {"anions_around": 6.353, "median_bond_angstrom": 2.476}, "Si": {"anions_around": 4.0, "median_bond_angstrom": 1.635}}, "largest_force_left_ev_angstrom": 0.047, "structure_from_learned_potential": {"lattice_angstrom": [[11.745, 0.0, 0.0], [0.0, 11.745, 0.0], [0.0, 0.0, 11.745]], "sites_fractional": [["La", 0.8364, 0.1716, 0.8551], ["O", 0.593, 0.6222, 0.8028], ["O", 0.0405, 0.492, 0.4057], ["Si", 0.317, 0.5002, 0.4467], ["La", 0.8795, 0.8292, 0.2533], ["La", 0.6604, 0.9657, 0.0398], ["La", 0.7292, 0.4274, 0.7301], ["La", 0.131, 0.6557, 0.328], ["O", 0.2827, 0.4933, 0.3104], ["O", 0.2614, 0.1249, 0.3774], ["O", 0.9656, 0.993, 0.3433], ["La", 0.4991, 0.6127, 0.2657], ["O", 0.7443, 0.1525, 0.0361], ["O", 0.843, 0.5928, 0.8366], ["O", 0.8756, 0.7707, 0.6972], ["La", 0.6547, 0.0487, 0.6579], ["La", 0.1536, 0.9662, 0.3105], ["O", 0.984, 0.2122, 0.9971], ["La", 0.1379, 0.7251, 0.0187], ["Si", 0.2611, 0.407, 0.8259], ["O", 0.5015, 0.1307, 0.7409], ["O", 0.1898, 0.019, 0.842], ["O", 0.2601, 0.6132, 0.5041], ["O", 0.7498, 0.8095, 0.4376], ["La", 0.8867, 0.2104, 0.5245], ["La", 0.8914, 0.1426, 0.1746], ["O", 0.5119, 0.2161, 0.4049], ["O", 0.0413, 0.6999, 0.841], ["La", 0.144, 0.0778, 0.661], ["La", 0.1859, 0.1451, 0.9932], ["La", 0.3981, 0.8633, 0.1466], ["O", 0.4548, 0.5055, 0.4476], ["Si", 0.625, 0.8255, 0.4958], ["O", 0.9857, 0.5945, 0.6499], ["La", 0.4496, 0.6535, 0.9359], ["La", 0.3815, 0.9658, 0.8218], ["O", 0.5289, 0.7343, 0.4547], ["La", 0.9246, 0.9095, 0.5405], ["O", 0.7703, 0.9867, 0.2039], ["O", 0.2717, 0.3865, 0.5101], ["La", 0.0788, 0.4227, 0.6156], ["O", 0.1433, 0.8935, 0.5737], ["O", 0.4582, 0.3133, 0.0997], ["O", 0.0842, 0.2386, 0.5462], ["O", 0.7424, 0.2491, 0.2731], ["La", 0.3881, 0.1671, 0.2167], ["La", 0.5049, 0.613, 0.6251], ["O", 0.7242, 0.9927, 0.8347], ["O", 0.338, 0.0389, 0.6218], ["O", 0.2955, 0.821, 0.3207], ["O", 0.7737, 0.0545, 0.494], ["O", 0.0704, 0.8039, 0.1906], ["La", 0.3614, 0.883, 0.5038], ["O", 0.8537, 0.6296, 0.2672], ["La", 0.9855, 0.4221, 0.9535], ["La", 0.7132, 0.7819, 0.8203], ["O", 0.538, 0.3735, 0.6431], ["O", 0.826, 0.4027, 0.488], ["O", 0.7512, 0.2245, 0.6751], ["O", 0.6554, 0.486, 0.2801], ["O", 0.78, 0.7995, 0.0192], ["O", 0.5747, 0.763, 0.1803], ["O", 0.2941, 0.2962, 0.7502], ["O", 0.3725, 0.4578, 0.8922], ["O", 0.8359, 0.4404, 0.0863], ["La", 0.2898, 0.4464, 0.0969], ["O", 0.51, 0.8524, 0.9419], ["La", 0.6493, 0.0732, 0.3389], ["La", 0.1569, 0.2966, 0.3563], ["O", 0.6373, 0.8244, 0.6348], ["La", 0.8792, 0.4278, 0.2861], ["O", 0.3314, 0.6628, 0.1096], ["La", 0.7357, 0.6263, 0.0973], ["O", 0.2504, 0.0126, 0.1432], ["O", 0.9765, 0.2555, 0.3129], ["O", 0.3836, 0.1172, 0.9564], ["La", 0.4006, 0.2296, 0.5785], ["O", 0.939, 0.3579, 0.7685], ["O", 0.1831, 0.358, 0.9313], ["La", 0.6253, 0.3827, 0.4478], ["O", 0.1061, 0.5419, 0.0802], ["O", 0.5609, 0.5437, 0.0693], ["O", 0.6828, 0.5624, 0.5715], ["Si", 0.9359, 0.6618, 0.7608], ["O", 0.2207, 0.2733, 0.1649], ["O", 0.6758, 0.3302, 0.893], ["La", 0.1938, 0.7224, 0.6994], ["O", 0.9462, 0.0638, 0.6672], ["O", 0.5605, 0.949, 0.475], ["La", 0.4829, 0.2701, 0.8738], ["O", 0.2003, 0.508, 0.7547], ["O", 0.378, 0.7785, 0.667], ["La", 0.6538, 0.3418, 0.1033], ["O", 0.2749, 0.7612, 0.8815], ["O", 0.5162, 0.0189, 0.1888], ["La", 0.8502, 0.6203, 0.4868], ["O", 0.9904, 0.7554, 0.4237]]}, "structure_after_r2scan": {"lattice_angstrom": [[12.185, 0.261, 0.099], [0.261, 11.835, 0.08], [0.099, 0.08, 11.506]], "sites_fractional": [["La", 0.845, 0.1676, 0.8467], ["O", 0.5909, 0.6325, 0.8184], ["O", 0.03, 0.4811, 0.4085], ["Si", 0.3089, 0.4939, 0.4471], ["La", 0.8887, 0.8284, 0.2527], ["La", 0.6641, 0.972, 0.0284], ["La", 0.751, 0.4342, 0.7316], ["La", 0.1192, 0.6368, 0.3219], ["O", 0.2795, 0.4925, 0.3077], ["O", 0.2674, 0.1348, 0.3856], ["O", 0.9734, 0.9913, 0.346], ["La", 0.4938, 0.5973, 0.2607], ["O", 0.7516, 0.153, 0.0284], ["O", 0.8478, 0.594, 0.8505], ["O", 0.8887, 0.7706, 0.7042], ["La", 0.6545, 0.0535, 0.6495], ["La", 0.1588, 0.9645, 0.3102], ["O", 0.9903, 0.2138, 0.0025], ["La", 0.1444, 0.7199, 0.0208], ["Si", 0.2616, 0.4118, 0.8213], ["O", 0.4936, 0.141, 0.7126], ["O", 0.2013, 0.0358, 0.8467], ["O", 0.2377, 0.6011, 0.5011], ["O", 0.753, 0.8105, 0.4373], ["La", 0.8863, 0.2065, 0.5184], ["La", 0.8871, 0.1455, 0.1718], ["O", 0.515, 0.2022, 0.417], ["O", 0.0446, 0.6814, 0.8458], ["La", 0.136, 0.0648, 0.6624], ["La", 0.1917, 0.1615, 0.9961], ["La", 0.4114, 0.869, 0.153], ["O", 0.442, 0.4988, 0.4552], ["Si", 0.6286, 0.8228, 0.4906], ["O", 0.9735, 0.5778, 0.6559], ["La", 0.4419, 0.6666, 0.9333], ["La", 0.3891, 0.9998, 0.8293], ["O", 0.5459, 0.7235, 0.4574], ["La", 0.9284, 0.9059, 0.5425], ["O", 0.7776, 0.9828, 0.1953], ["O", 0.2633, 0.3769, 0.5016], ["La", 0.082, 0.4162, 0.6175], ["O", 0.1311, 0.8904, 0.5733], ["O", 0.4596, 0.3364, 0.1528], ["O", 0.0784, 0.233, 0.5466], ["O", 0.7367, 0.2465, 0.2793], ["La", 0.3903, 0.17, 0.2177], ["La", 0.5219, 0.6028, 0.6283], ["O", 0.7177, 0.9951, 0.8266], ["O", 0.3297, 0.021, 0.6242], ["O", 0.3052, 0.8327, 0.3285], ["O", 0.776, 0.0554, 0.4895], ["O", 0.0767, 0.8086, 0.1933], ["La", 0.376, 0.8658, 0.5082], ["O", 0.8518, 0.6327, 0.2568], ["La", 0.9858, 0.4204, 0.962], ["La", 0.7147, 0.7717, 0.8038], ["O", 0.5649, 0.4013, 0.6535], ["O", 0.8055, 0.4004, 0.4967], ["O", 0.7529, 0.2215, 0.6748], ["O", 0.655, 0.4838, 0.2919], ["O", 0.7627, 0.7992, 0.0063], ["O", 0.569, 0.7507, 0.1822], ["O", 0.298, 0.3054, 0.7395], ["O", 0.3687, 0.4635, 0.8841], ["O", 0.8305, 0.432, 0.0878], ["La", 0.2946, 0.4482, 0.0978], ["O", 0.4904, 0.8681, 0.9525], ["La", 0.653, 0.0656, 0.3318], ["La", 0.1447, 0.3004, 0.3488], ["O", 0.6304, 0.8405, 0.6322], ["La", 0.8618, 0.4295, 0.2894], ["O", 0.3325, 0.6622, 0.1096], ["La", 0.7267, 0.6317, 0.093], ["O", 0.2591, 0.02, 0.1443], ["O", 0.9701, 0.259, 0.3065], ["O", 0.3894, 0.155, 0.9499], ["La", 0.3711, 0.2021, 0.5545], ["O", 0.9389, 0.3511, 0.7803], ["O", 0.1836, 0.368, 0.9297], ["La", 0.6164, 0.3642, 0.4484], ["O", 0.1107, 0.546, 0.1092], ["O", 0.5636, 0.5401, 0.0698], ["O", 0.7128, 0.6027, 0.6172], ["Si", 0.9394, 0.6552, 0.7686], ["O", 0.2262, 0.2772, 0.1645], ["O", 0.6704, 0.3383, 0.8896], ["La", 0.1938, 0.7115, 0.6945], ["O", 0.946, 0.0628, 0.6717], ["O", 0.558, 0.9403, 0.4545], ["La", 0.4965, 0.2969, 0.8285], ["O", 0.1956, 0.5089, 0.7475], ["O", 0.3773, 0.7401, 0.6589], ["La", 0.6469, 0.3456, 0.0971], ["O", 0.2667, 0.7495, 0.8754], ["O", 0.5245, 0.025, 0.1805], ["La", 0.8496, 0.6203, 0.4887], ["O", 0.9843, 0.7466, 0.4254]]}, "run_times": ["r²SCAN and HSE06 on the channel's crystal in our DFT code (8 atoms): 120 s on 16 vCPUs (Intel Xeon).", "melt, quench and vibrations of the glass with PET-MAD, 6 runs (97 atoms): 786 to 857 s each on 4 vCPUs (Intel Xeon).", "r²SCAN relaxation of the glass in our DFT code, 6 runs (97 atoms): 129 to 767 s each on 16 vCPUs (AMD EPYC, Intel Xeon).", "levels of the glass in our DFT code, once with HSE06 and twice with dielectric-dependent PBE0, 6 runs (97 atoms): 252 to 488 s each on 16 vCPUs (AMD EPYC, Intel Xeon).", "melt and quench of the insulator on the channel with PET-MAD, 10 runs (206 atoms): 601 to 1,225 s each on 16 vCPUs (AMD EPYC, Intel Xeon).", "r²SCAN relaxation of the stack in our DFT code, 10 runs (206 atoms): 216 to 392 s each on 16 vCPUs (AMD EPYC, Intel Xeon)."]}